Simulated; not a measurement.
{"step": "SiClOCH(CH3)2* → SiOCH(CH3)2* + Cl*", "face": "C54-TiSi₂(131)", "about": "Part of a network of reactions for the thermal atomic layer deposition of TiSi2 on itself. The slab was cut from the crystal at rev-vdW-DF2's lattice (a = 4.805, b = 8.267, c = 8.541 Å), and is 7.5 Å thick, with its lowest 50% of atoms held and Si and Ti outermost. In rev-vdW-DF2 its surface energy is 10% above that of the lowest face that was tried, (111), at chemical potentials midway between those of the film's equilibria with its two neighbouring solids. In rev-vdW-DF2's tests of this slab with Cl, CO and an adatom, a finer k-mesh than the energies' moved an energy of adsorption by up to 0.01 eV (0.8%), a wider cell (where the site was the same) by 0.008 eV (0.5%), and more held layers by 0.01 eV (0.7%), where the percentages are of those energies' mean size. By rev-vdW-DF2's static energies this ending would take up more Si even at the film's Si-poor limit, so a lone fragment here binds to a face that would probably be partly covered. The film is taken to be this form of the crystal, though it may grow in another, or be amorphous.", "method": "Plane-wave PAW DFT in our DFT code. rev-vdW-DF2 made the structures and vibrations, from starts that learned potentials proposed, and r²SCAN+rVV10, optB88-vdW and RPBE are single points on those structures. optB88-vdW is close kin to rev-vdW-DF2, so their agreement shows little, and RPBE has no dispersion, so it binds large fragments too weakly. A star marks what is adsorbed. Each fragment is alone in its cell on a clean face, where a film that grows is crowded and rough. Energies are electronic, with no zero-point energy unless they say so. The slab is Ti24Si48, with its lowest 36 atoms held, in a cell of 1.11 nm² by 25 Å, with a dipole correction. Its k-mesh is 2×2 shifted for structures and 3×3 shifted for energies, which are extrapolated from a Gaussian smearing of 0.2 eV. Each energy had a search for lower electronic states. rev-vdW-DF2's also tested for a magnet, and the other methods have spin only where it found one. Wavenumbers are with the slab held still, so by the reduced mass the stretch of a bond to one of its atoms is too low, by up to about half where that atom is much the lighter. Reactants and products are each at their lowest found, and apart, from runs that aren't among those timed here. Atoms count as bonded within 1.22 times the sum of their covalent radii plus 0.1 Å, and hollows of different stacking aren't told apart.", "search": "The learned potential PET-MAD began 18 scans and 40 guesses with the bonds half made, and refined the lowest, which it also tried at 24 other places. Another learned potential climbed from 32 copies of the lowest tops. DFT tried 3 of the lowest paths, and a lower one may exist. Moves between sites and conformers are taken to be faster than the step. One calculator jumped between all these structures, which is the likely cause of any warning on its trajectory's energy.", "known_errors": ["Against 15 barriers of small molecules on Ru, Rh, Ir and NiAl, derived from measurements (three are those of functionals that match molecular beams, one of them RPBE), the mean absolute error was 0.41 eV (46% of the mean size) in rev-vdW-DF2, 0.50 (55%) in r²SCAN+rVV10, 0.35 (39%) in optB88-vdW and 0.16 (18%) in RPBE. On average rev-vdW-DF2 put the 7 from the gas 0.56 eV (77%) too low, the 5 splittings on the surface 0.29 eV (31%) too low and the 3 recombinations 0.28 eV (22%) too high. In rev-vdW-DF2, 29 differences between them of over 0.2 eV (0.87 on average) were 58% off, and 86% had the right sign. So rev-vdW-DF2 missed our pass mark (0.2 eV and 25%, with differences under 50% off and 85% right in sign). RPBE met it. Trends between faces are barely tested. No measured case had a halogen, a precursor or a large ligand, or was on Mo or a silicide.", "A random 162 steps were searched again on PET-MAD alone, about three times as hard and from another seed. In rev-vdW-DF2 its top was over 0.1 eV lower (about 14% of a typical barrier) in 24, and that much higher in 11. Only 10 of the lower ones were converged saddles that lead to the products, and those were at most 0.5 eV lower.", "As a test of the program alone, VASP made r²SCAN+rVV10 single points on the same structures for 1099 steps of smaller fragments without spin. Its barriers differed from our DFT code's by a mean 0.004 eV (0.6% of their mean size), and by at most 0.03."], "outcome": "On the lowest proposed path DFT found no saddle, and its products relaxed straight back to the reactants. The path may rise further, so the barrier is a lower bound for it. The top is no stationary point: DFT relaxed it with its reacting coordinates held where PET-MAD's path was highest, and with springs on any other bond within the adsorbate that was about to part.", "top_above_the_reactants_eV": {"rev-vdW-DF2": 0.04, "r²SCAN+rVV10": 0.06, "optB88-vdW": 0.02, "RPBE": 0.03, "range": "0.04 eV, of values near zero (0.04 eV without RPBE)"}, "reaction_energy_eV": {"rev-vdW-DF2": -0.54, "r²SCAN+rVV10": -0.42, "optB88-vdW": -0.6, "RPBE": -0.54, "range": "0.18 eV, 34% of their mean size (0.18 eV without RPBE)", "signs": "agree"}, "rates": {"about": "By transition-state theory, at kT/h over the highest in free energy of the top and the two sides, with no tunnelling, diffusion or count of equivalent paths. Where two fragments meet, a constant is per site, and is to be multiplied by both coverages. The adsorbate's atoms vibrate harmonically on a rigid slab, with imaginary modes and those under 50 cm⁻¹ raised to that, which understates the entropy of what is loosely bound.", "°C": [200, 300, 400], "forward": {"rev-vdW-DF2_zero_point_change_to_the_top_eV": -0.01, "rev-vdW-DF2_prefactor_over_the_top_at_300_°C_per_s": "3.5e+12", "log10_rate_constant_per_s": {"rev-vdW-DF2": [12.2, 12.3, 12.3], "r²SCAN+rVV10": [12.0, 12.1, 12.2], "optB88-vdW": [12.4, 12.4, 12.5], "RPBE": [12.3, 12.4, 12.4], "range": [0.4, 0.3, 0.3], "range_without_RPBE": [0.4, 0.3, 0.3]}}, "backward": {"rev-vdW-DF2_zero_point_change_to_the_top_eV": 0.01, "rev-vdW-DF2_prefactor_over_the_top_at_300_°C_per_s": "1.5e+12", "log10_rate_constant_per_s": {"rev-vdW-DF2": [5.9, 7.0, 7.7], "r²SCAN+rVV10": [7.0, 7.9, 8.5], "optB88-vdW": [5.4, 6.6, 7.4], "RPBE": [6.0, 7.0, 7.8], "range": [1.6, 1.3, 1.1], "range_without_RPBE": [1.6, 1.3, 1.1]}}}, "in_rev-vdW-DF2": {"apart": {"SiClOCH(CH3)2*": "O to 1 Ti; Si to 3 Si and 2 Ti; Cl to 1 Ti", "SiOCH(CH3)2*": "O to 1 Ti; Si to 3 Si and 2 Ti", "Cl*": "Cl to 1 Ti"}, "along_the_path": {"before": {"eV_against_the_top_on_the_structures_mesh": -0.03, "parting_Si12–Cl13_Å": 2.35, "bonded": "O to 1 Ti; Si to 3 Si and 2 Ti; Cl to 1 Ti"}, "top": {"eV_against_the_top_on_the_structures_mesh": 0.0, "parting_Si12–Cl13_Å": 2.66, "bonded": "O to 1 Ti; Si to 3 Si and 2 Ti; Cl to 1 Ti"}}, "at_the_top": {"bonds_to_the_slab_Å": {"O11–Ti(s)": [2.26], "Si12–Si(s)": [2.33, 2.34, 2.47], "Si12–Ti(s)": [2.67, 2.75], "Cl13–Ti(s)": [2.38]}, "own_bonds_Å": {"C1–C5": 1.52, "C5–C7": 1.52, "C5–O11": 1.47, "O11–Si12": 1.71, "Si12–Cl13": 2.66}, "bader_charge_e": -0.79, "bader_charges_e": {"C1": 0.01, "C5": 0.44, "C7": 0.02, "O11": -1.35, "Si12": 0.65, "Cl13": -0.64}, "work_function_eV": {"clean": 4.38, "with_it": 4.03}, "d_band_centre_of_the_bonded_atoms_when_clean_eV": 0.95, "largest_move_of_a_slab_atom_Å": 0.23, "wavenumbers_cm-1": "18i 41 44 59 76 121 177 197 219 236 268 283 328 356 440 454 633 841 909 914 924 1079 1128 1154 1302 1325 1355 1369 1427 1431 1442 1451 2927 2930 2942 2998 3001 3015 3023", "structure_Å": "C1 0.00 0.00 3.66; H2 0.51 0.95 3.46; H3 -0.91 -0.05 3.04; H4 -0.30 0.00 4.72; C5 0.91 -1.18 3.37; H6 1.83 -1.11 3.96; C7 0.24 -2.53 3.58; H8 -0.05 -2.65 4.63; H9 0.93 -3.35 3.32; H10 -0.67 -2.61 2.96; O11 1.34 -1.14 1.97; Si12 1.87 0.10 0.93; Cl13 3.98 0.71 2.43; Ti(s) 0.75 -2.16 0.04; Si(s) 2.96 -1.10 -0.76; Si(s) -0.04 0.18 -0.64; Si(s) 1.69 2.23 0.01; Ti(s) 4.35 0.94 0.09"}}, "run_times": ["a search for a fragment's poses with the learned potential PET-MAD (85 atoms): 544 s on 16 vCPUs (Intel Xeon).", "a search for a step's saddles with the learned potential PET-MAD (85 atoms): 434 s on 16 vCPUs (AMD EPYC).", "rev-vdW-DF2 search for a saddle and its ends in our DFT code, with the learned potential PET-MAD choosing the steps, 2 runs (85 atoms): 84 to 1,053 s each on 16 vCPUs (Intel Xeon).", "rev-vdW-DF2 relaxation of a slab in our DFT code (72 atoms): 31 s on 16 vCPUs (AMD EPYC).", "rev-vdW-DF2 single point on a slab in our DFT code, with a search for lower electronic states, 3 runs (72 to 85 atoms): 14 to 344 s each on 16 vCPUs (AMD EPYC).", "r²SCAN+rVV10 single point on a slab in our DFT code, with a search for lower electronic states, 2 runs (72 to 85 atoms): 104 to 126 s each on 16 vCPUs (AMD EPYC).", "optB88-vdW single point on a slab in our DFT code, with a search for lower electronic states, 2 runs (72 to 85 atoms): 31 to 159 s each on 16 vCPUs (AMD EPYC, Intel Xeon).", "RPBE single point on a slab in our DFT code, with a search for lower electronic states, 2 runs (72 to 85 atoms): 40 to 48 s each on 16 vCPUs (Intel Xeon).", "searches for saddles and their ends with a learned potential, and not DFT (85 atoms): 34 s on one shared H100.", "rev-vdW-DF2 force constants of an adsorbate by finite differences in our DFT code, 3 runs (85 atoms): 528 to 832 s each on 16 vCPUs (Intel Xeon)."]}